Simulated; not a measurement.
{"fragment": "SiH2", "formula": "SiH2", "covered_by": "O*, 8 in the cell, or 5.9 a nm²", "face": "Mo₃Si(110)", "about": "Part of a network of reactions for the thermal atomic layer deposition of Mo3Si on itself. The slab was cut from the crystal at rev-vdW-DF2's lattice (a = 4.891 Å), and is 6.7 Å thick, with its lowest 44% of atoms held and Si outermost. In rev-vdW-DF2 it had the lowest surface energy of 15 endings of 5 low-index faces that aren't polar, each in its smallest cell, at chemical potentials midway between those of the film's equilibria with its two neighbouring solids. In rev-vdW-DF2's tests of this slab with Cl, CO and an adatom, a finer k-mesh than the energies' moved an energy of adsorption by up to 0.008 eV (0.5%), a wider cell (where the site was the same) by 0.005 eV (0.3%), and more held layers by 0.05 eV (3.1%), where the percentages are of those energies' mean size.", "method": "Plane-wave PAW DFT in our DFT code. rev-vdW-DF2 made the structures and vibrations, from starts that learned potentials proposed, and r²SCAN+rVV10, optB88-vdW and RPBE are single points on those structures. optB88-vdW is close kin to rev-vdW-DF2, so their agreement shows little. RPBE has no dispersion, so it binds large fragments too weakly, to the slab and to each other. A star marks what is adsorbed. Energies are electronic, with no zero-point energy unless they say so. PET-MAD ran with D3 dispersion. The slab is Mo48Si24, with its lowest 32 atoms held, in a cell of 1.35 nm² by 22.5 Å, with a dipole correction. Its k-mesh is 2×2 shifted for structures and 3×3 shifted for energies, which are extrapolated from a Gaussian smearing of 0.2 eV. Each energy had a search for lower electronic states. rev-vdW-DF2's also tested for a magnet, and the other methods have spin only where it found one. In a bond or a structure the slab's atoms are marked (s) and the layer's (l), and z is from the slab's highest atom under the layer alone. Atoms count as bonded within 1.22 times the sum of their covalent radii plus 0.1 Å, and hollows of different stacking aren't told apart. Wavenumbers are with the slab held still, so by the reduced mass the stretch of a bond to one of its atoms is too low, by up to about half where that atom is much the lighter. The layer is held still too, so the stretch of a heavy atom's bond to one of its light atoms can be several times too low. The layer's copies are spectators, and whatever the equation names is added to them. Every structure has that same count, which stay whole on the slab but are arranged anew, and its energy is taken against the layer alone, as its own search arranged it, which needn't be the lowest way. What is added can squeeze the spectators into the rest of a small cell, which can cost more than on a wide face at this coverage. Only a metal atom that is added, bare or in a complex, may bond to spectators, and not if one of its ligands is their like. Any other bond to one counts as another species, and so as another step. Whether such a layer would form, or last at a process's temperature, isn't tested here.", "the_layer_alone_in_rev-vdW-DF2": {"copies_by_their_bonds": {"O to 2 Mo and 1 Si": 8}}, "known_errors": ["Against 9 binding energies of H, O and small molecules on Ru, Rh and Ir, derived from measurements, the mean absolute error was 0.33 eV (29% of the mean size) in rev-vdW-DF2, 0.49 (43%) in r²SCAN+rVV10, 0.33 (29%) in optB88-vdW and 0.29 (25%) in RPBE. In rev-vdW-DF2, all of them were too strong. RPBE's error is mostly that of NH₃ and two alkanes, which it binds too weakly or not at all. In rev-vdW-DF2, 7 differences between them of over 0.2 eV (0.61 on average) were 25% off, and 100% had the right sign. So rev-vdW-DF2 missed our pass mark (0.2 eV and 25%, with differences under 50% off and 85% right in sign). Trends between faces are barely tested. No measured case had a halogen, a precursor or a large ligand, or was on Mo or a compound.", "That check is of clean faces. Among spectators only two values were checked, water's binding among O on Ru and CO's barrier to burning among O on Rh (with 0.44 of a layer, against the measured 0.5), and the mean absolute error was 0.18 eV (20% of the mean size) in rev-vdW-DF2, 0.33 (37%) in r²SCAN+rVV10, 0.18 (21%) in optB88-vdW and 0.27 (30%) in RPBE. These are too few for a pass.", "A lower arrangement may exist. A fragment that is no step's reactant has seldom had such a start.", "Of 161 random states and tops on covered faces, a search twice as long from another seed found one lower by over 0.1 eV for 29 (18%), by 1.12 eV at most, and only a higher one for 25. It found one for 1 of the 2 that had none.", "In 14 random cases with no spin in the narrower cells, VASP's r²SCAN+rVV10 gave the saddles' heights over their two ends within 0.008 eV of this program's on average (1.0% of their mean size), and 0.04 eV at worst."], "search": "The learned potential PET-MAD relaxed 64 starts, and then 32 changes to the lowest. Some were set aside, as it bonded to a spectator (9 starts); it broke up (4 starts). Another learned potential relaxed the lowest again. DFT relaxed 5 of the proposed structures.", "reaction": "SiH4(g) → SiH2* + H2(g)", "its_energy_eV": {"covered": {"rev-vdW-DF2": -0.83, "r²SCAN+rVV10": -0.99, "optB88-vdW": -0.67, "RPBE": -0.4, "range": "0.59 eV, 82% of their mean size (0.32 eV without RPBE)", "signs": "agree"}, "clean": {"rev-vdW-DF2": -1.0, "r²SCAN+rVV10": -1.04, "optB88-vdW": -0.86, "RPBE": -0.6}}, "rise_from_the_clean_face_eV": {"rev-vdW-DF2": 0.17, "r²SCAN+rVV10": 0.05, "optB88-vdW": 0.19, "RPBE": 0.2, "range": "0.15 eV, 98% of their mean size (0.14 eV without RPBE)", "signs": "agree"}, "in_rev-vdW-DF2": {"bonded": "Si to 2 Mo and 2 Si; H to 1 Mo", "bonded_on_the_clean_face": "Si to 2 Mo and 2 Si; H to 1 Mo", "bonds_to_the_slab_Å": {"Si1–Si(s)": [2.4, 2.66], "Si1–Mo(s)": [2.46, 2.57], "H3–Mo(s)": [1.81]}, "own_bonds_Å": {"Si1–H2": 1.49, "Si1–H3": 1.77}, "bader_charge_e": -0.16, "bader_charges_e": {"Si1": 0.9, "H2": -0.59, "H3": -0.47}, "work_function_eV": {"the_layer_alone": 5.3, "with_it": 5.19}, "wavenumbers_cm-1": "138 210 336 438 556 612 902 1577 2145", "to_the_nearest_spectators_Å": ["H3–O(l) 3.13", "Si1–O(l) 4.62", "Si1–O(l) 5.01"], "structure_Å": "Si1 0.00 0.00 1.34; H2 0.06 0.11 2.82; H3 -0.77 1.58 1.20; Mo(s) 0.17 -1.49 -0.62; Mo(s) -0.60 1.58 -0.61; Si(s) -2.19 -0.58 -0.06; Si(s) 1.84 0.69 -0.05; O(l) -3.45 3.16 0.82; O(l) 2.55 3.76 0.49; O(l) 4.40 -2.35 0.86"}, "run_times": ["a search for a fragment's layers with the learned potential PET-MAD (104 atoms): 3,660 s on 16 vCPUs (AMD EPYC).", "anneals by molecular dynamics, and relaxations with a learned potential, and not DFT (80 atoms): 89 s on one shared H100.", "relaxations with a learned potential, and not DFT, 2 runs (80 to 83 atoms): 1 to 2 s each on one shared H100.", "rev-vdW-DF2 relaxation of a slab in our DFT code, 10 runs (80 to 83 atoms): 66 to 125 s each on 16 vCPUs (AMD EPYC, Intel Xeon).", "rev-vdW-DF2 single point on a slab in our DFT code, with a search for lower electronic states, 3 runs (80 to 83 atoms): 67 to 930 s each on 16 vCPUs (AMD EPYC, Intel Xeon).", "a search for a fragment's poses with the learned potential PET-MAD (75 atoms): 143 s on 16 vCPUs (AMD EPYC).", "a search for a fragment's poses among spectators with the learned potential PET-MAD (83 atoms): 242 s on 16 vCPUs (AMD EPYC).", "r²SCAN+rVV10 single point on a slab in our DFT code, with a search for lower electronic states, 2 runs (80 to 83 atoms): 158 to 184 s each on 16 vCPUs (AMD EPYC).", "optB88-vdW single point on a slab in our DFT code, with a search for lower electronic states, 2 runs (80 to 83 atoms): 54 to 61 s each on 16 vCPUs (AMD EPYC).", "RPBE single point on a slab in our DFT code, with a search for lower electronic states, 2 runs (80 to 83 atoms): 35 to 64 s each on 16 vCPUs (AMD EPYC).", "rev-vdW-DF2 force constants of an adsorbate by finite differences in our DFT code (83 atoms): 545 s on 16 vCPUs (Intel Xeon)."]}